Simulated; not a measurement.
{"formula": "SmNbO4", "space_group": "C2/c", "property": "phonon spectrum", "method": {"name": "harmonic phonons by finite displacements in r²SCAN", "program": "Our DFT code for the forces and phonopy 4.13 for the interpolation, with our own scripts for the force constants and sums", "known_error": "In our tests of r²SCAN on insulators without moments, the highest optical frequency at Γ, without any longitudinal shift, was typically 1.3% from the measured one (91 crystals) and the entropy at 298 K 1.2% (62), with nine in ten within about 6 and 4%, but one soft polar mode was 30% too low."}, "notes": ["The force constants are from frozen waves at 6 distinct wavevectors, on a superlattice that is at least 10 Å across.", "The LO–TO splitting is from Born charges and ε∞ found by perturbation theory in our DFT code with r²SCAN.", "The optical frequencies at Γ are without the shift of the longitudinal modes.", "The sums over the modes are given whether or not the crystal survives to each temperature, and leave out anharmonicity and thermal expansion.", "The sums also lack the part of the 4f electrons that are held in the core.", "An instability between the calculated wavevectors could be missed, as could a weak one to a uniform strain.", "The Debye temperature is that of a Debye spectrum with the same mean frequency, and can lie far from the usual one, which rests on the sound waves.", "The dispersion's lines are in the reciprocal axes of the conventional cell, and run from Γ up to the wave that doubles the primitive cell. A point with * is interpolated, which is least sure for the lowest branches, and can make a real mode imaginary. At ζ = 0 the longitudinal modes have their shift for that direction.", "Wavevectors q are in the reciprocal axes of the conventional cell. After ≡ comes the shortest equivalent one.", "Our tests of these vibrations against measurement had no crystal with a partly filled 4f shell in the core.", "The remaining notes are on the crystal's structure and ground state.", "Sm is calculated as trivalent, with its 4f electrons held in the core, so their moment and levels are left out. Its PAW file is pslibrary's, regenerated with an added f projector that was set by agreement with VASP.", "Sm's empty 4f level may really lie below the conduction band, and narrow the gap.", "The gap in r²SCAN is usually too narrow, unless a real 4f level lies inside it."], "structure": {"cell": {"a": 7.204, "b": 11.203, "c": 5.151, "beta": 131.66}, "sites": [["Sm", "4e", 0, 0.1285, 0.25], ["Nb", "4e", 0, 0.6075, 0.25], ["O", "8f", 0.1553, 0.2916, 0.6604], ["O", "8f", 0.2437, 0.4671, 0.1927]], "relaxed_in": "r²SCAN", "starting_structure": "a calculated one from the Materials Project"}, "values": {"has_imaginary_modes": false, "highest_frequency_cm-1": 839, "optical_frequencies_at_gamma_cm-1": [117, 119, 125, 129, 161, 170, 180, 180, 187, 207, 212, 235, 237, 274, 313, 328, 337, 337, 363, 371, 413, 425, 441, 448, 524, 593, 632, 652, 659, 680, 692, 791, 810], "highest_longitudinal_frequency_at_gamma_cm-1": 839, "frequencies_at_zone_boundary_cm-1": {"q = (1/2, 1/2, 0)": [61, 102, 107, 118, 125, 141, 150, 154, 168, 176, 177, 201, 203, 214, 230, 244, 280, 303, 317, 345, 366, 368, 396, 422, 425, 431, 465, 475, 614, 639, 641, 657, 720, 782, 808, 811], "q = (1, 0, 0) ≡ (0, 1, 0)": [65, 73, 84, 98, 115, 118, 134, 140, 150, 154, 170, 190, 192, 226, 249, 253, 275, 304, 319, 325, 393, 399, 410, 414, 417, 422, 463, 499, 596, 650, 670, 689, 711, 732, 809, 825], "q = (1/2, 1/2, 1/2)": [73, 95, 106, 116, 132, 138, 157, 160, 173, 181, 190, 198, 219, 223, 239, 253, 301, 318, 321, 327, 364, 373, 388, 424, 429, 438, 453, 468, 612, 621, 654, 659, 695, 793, 800, 835], "q = (0, 0, 1/2)": [89, 89, 112, 112, 124, 124, 147, 147, 198, 198, 208, 208, 222, 222, 254, 254, 316, 316, 326, 326, 365, 365, 386, 386, 432, 432, 460, 460, 618, 618, 667, 667, 736, 736, 805, 805], "q = (1, 0, 1/2)": [94, 94, 102, 102, 124, 124, 149, 149, 193, 193, 210, 210, 214, 214, 234, 234, 322, 322, 333, 333, 362, 362, 401, 401, 437, 437, 460, 460, 624, 624, 652, 652, 736, 736, 811, 811]}, "dispersion_cm-1": {"(ζ, 0, 0)": {"ζ = 0": [0, 0, 0, 117, 119, 128, 129, 161, 180, 180, 187, 189, 212, 235, 237, 241, 274, 313, 328, 337, 363, 365, 383, 413, 425, 441, 448, 524, 628, 632, 652, 680, 692, 791, 799, 810], "ζ = 1/2*": [63, 83, 111, 125, 132, 138, 147, 152, 164, 175, 180, 197, 206, 225, 227, 249, 254, 312, 315, 348, 358, 395, 401, 406, 423, 429, 464, 473, 622, 626, 649, 654, 730, 775, 804, 815], "ζ = 1": [65, 73, 84, 98, 115, 118, 134, 140, 150, 154, 170, 190, 192, 226, 249, 253, 275, 304, 319, 325, 393, 399, 410, 414, 417, 422, 463, 499, 596, 650, 670, 689, 711, 732, 809, 825]}, "(0, ζ, 0)": {"ζ = 0": [0, 0, 0, 117, 119, 125, 129, 164, 170, 180, 180, 187, 207, 212, 237, 274, 294, 313, 328, 337, 337, 363, 371, 413, 425, 448, 481, 530, 593, 652, 659, 680, 692, 746, 810, 825], "ζ = 1/2*": [39, 46, 78, 103, 118, 121, 122, 151, 159, 173, 176, 185, 198, 226, 238, 269, 289, 304, 314, 332, 360, 382, 389, 413, 423, 441, 473, 514, 594, 650, 666, 691, 693, 741, 809, 826], "ζ = 1": [65, 73, 84, 98, 115, 118, 134, 140, 150, 154, 170, 190, 192, 226, 249, 253, 275, 304, 319, 325, 393, 399, 410, 414, 417, 422, 463, 499, 596, 650, 670, 689, 711, 732, 809, 825]}, "(0, 0, ζ)": {"ζ = 0": [0, 0, 0, 117, 119, 129, 143, 161, 180, 180, 183, 201, 212, 229, 235, 237, 274, 313, 328, 337, 340, 363, 398, 413, 425, 441, 448, 524, 632, 652, 657, 680, 692, 791, 800, 810], "ζ = 1/4*": [54, 67, 115, 115, 134, 135, 156, 163, 172, 173, 185, 212, 218, 233, 236, 260, 262, 320, 321, 333, 349, 359, 403, 411, 420, 440, 444, 486, 621, 656, 659, 663, 698, 785, 804, 806], "ζ = 1/2": [89, 89, 112, 112, 124, 124, 147, 147, 198, 198, 208, 208, 222, 222, 254, 254, 316, 316, 326, 326, 365, 365, 386, 386, 432, 432, 460, 460, 618, 618, 667, 667, 736, 736, 805, 805]}}, "density_of_states": {"bin_width_cm-1": 50, "percent_of_modes": [1, 5, 13, 12, 11, 4, 9, 7, 11, 4, 0, 0, 6, 6, 2, 3, 5]}, "mean_frequency_cm-1": 357, "mean_frequency_by_element_cm-1": {"Sm": 142, "Nb": 264, "O": 434}, "debye_temperature_of_the_mean_frequency_K": 685, "widest_gap_cm-1": 63, "branch_groups": [{"branches": 28, "range_cm-1": [0, 530], "kinetic_energy_percent": {"O": 61, "Sm": 21, "Nb": 18}}, {"branches": 8, "range_cm-1": [593, 839], "kinetic_energy_percent": {"O": 87, "Nb": 12}}], "zero_point_energy_meV_per_atom": 66.4, "vibrational_free_energy_meV_per_atom": {"50 K": 66, "100 K": 65, "200 K": 55, "298 K": 38, "600 K": -51, "1000 K": -223}, "vibrational_entropy_J_per_K_mol_atoms": {"50 K": 1.3, "100 K": 5.1, "200 K": 13.3, "298 K": 20.2, "600 K": 35.1, "1000 K": 47.2}, "isochoric_heat_capacity_J_per_K_mol_atoms": {"50 K": 3.1, "100 K": 8.4, "200 K": 15.3, "298 K": 19.1, "600 K": 23.1, "1000 K": 24.2}, "isochoric_specific_heat_at_298_K_J_per_g_K": 0.372, "mean_on_site_force_constant_N_per_m": {"Sm": 217, "Nb": 607, "O": 217}, "rms_displacement_along_one_axis_at_298_K_Å": {"Sm": 0.066, "Nb": 0.066, "O": 0.086}, "rms_displacement_along_one_axis_at_0_K_Å": {"Sm": 0.031, "Nb": 0.033, "O": 0.057}, "rms_displacement_by_axis_at_298_K_Å": {"Sm": {"a": 0.068, "b": 0.065, "c": 0.07}, "Nb": {"a": 0.067, "b": 0.072, "c": 0.061}, "O": {"a": 0.089, "b": 0.084, "c": 0.088}}}, "measured": ["Measured: highest zone-centre phonon 808.7 cm⁻¹ (polycrystal, Raman)."], "ground_state": {"method": "r²SCAN", "program": "our DFT code", "energy_above_hull_meV_per_atom": 0, "magnetic_order_without_4f_moments": "none"}, "notes_on_the_results": {"notes": ["The zone's boundary is listed only where a wave doubles the cell. The softest mode there has 52% of its kinetic energy on Sm, 26% on Nb and 22% on O. O moves furthest."]}, "run_times": {"this_property": ["Our DFT code, r²SCAN single point, 85 runs: from 16 s (12 atoms, 72 k-points) to 59 s (24 atoms, 36 k-points) on 4 vCPUs, summing to 46 min.", "Our DFT code, r²SCAN DFPT permittivity and Born charges with their ground state (12 atoms, 60 k-points, 72-point k-mesh for the field's response in a reduced basis, 192-point k-mesh for the sum of the electric susceptibility): 92 s on 16 vCPUs (AMD EPYC).", "phonopy, phonon spectrum and thermal properties from given force constants (12 atoms): 7 s on 4 vCPUs (AMD EPYC).", "phonopy, phonon density of states from given force constants (12 atoms): 5 s on 4 vCPUs (AMD EPYC).", "phonopy, phonon dispersion from given force constants (12 atoms): 2 s on 4 vCPUs (AMD EPYC).", "Together these used 3.5 vCPU-hours."]}}